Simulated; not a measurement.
{"formula": "YCo5P2", "space_group": "Immm", "property": "magnetic ground state among collinear orders", "method": {"name": "r²SCAN", "program": "dft", "known_error": "On metals of V to Ni other than oxides and halides in our tests, it told rightly whether a magnet has a net moment or is an antiferromagnet in 82 of 96, made strong magnets' net moments 14% too large on average, and gave moments to 13 of 22 that have no magnetic order. Its competing phases and elements may have used any of our builds. Put on one zero, their energies agreed within 0.13 meV per atom in nine of ten, but about one magnetic run in fifty ended in another state."}, "notes": ["The moments are spins alone, and a site's is that within a sphere whose radius is about 0.4 of its atom's shortest bond.", "A label such as Co2 counts that element's sites, in the structure's order.", "r²SCAN puts the magnetic metals Cr, Fe and Co too low in energy beside many of their compounds, so one that has been made can seem unstable, most of all where that element is among its competing phases.", "Plain r²SCAN's moments in the antiferromagnetic metals that we tested were about right where the measured ones are large, but 1 to 2 μB too high where those are about 2 μB or less. Plain r²SCAN also gives moments, small or large, to many metals that have no magnetic order."], "caution": "Some of these results are doubtful; see the notes after them.", "values": {"magnetic_order": "antiferromagnetic", "kind_of_order_is_decided_in_this_method": true, "net_moment_μB_per_formula_unit": 0.0, "site_moments_μB": {"Co2": [1.02, -1.02]}, "list_of_orders": [{"order": "the ground state's order (spins opposed in none of the Co2–Co2 pairs at 2.40 Å, none at 2.60 Å, half at 2.62 Å and all at 3.94 Å)", "energy_meV_per_magnetic_atom": -23}, {"order": "spins opposed in all of the Co2–Co2 pairs at 2.40 Å, none at 2.60 Å, none at 2.62 Å and all at 3.94 Å", "energy_meV_per_magnetic_atom": -20}, {"order": "spins opposed in none of the Co2–Co2 pairs at 2.40 Å, none at 2.60 Å, half at 2.62 Å and none at 3.94 Å", "energy_meV_per_magnetic_atom": -14.2}, {"order": "spins opposed in none of the Co2–Co2 pairs at 2.40 Å, none at 2.60 Å, all at 2.62 Å and none at 3.94 Å", "energy_meV_per_magnetic_atom": -1.8}, {"order": "parallel spins (0.2 to 0.6 μB on Co)", "energy_meV_per_magnetic_atom": 0}]}, "structure": {"cell": {"a": 3.626, "b": 6.342, "c": 8.689}, "sites": [["Y", "2a", 0, 0, 0], ["Co", "2d", 0.5, 0, 0.5], ["Co", "8l", 0, 0.1888, 0.3521], ["P", "4j", 0.5, 0, 0.2553]], "relaxed_in": "r²SCAN", "starting_structure": "a calculated one from the Alexandria database"}, "ground_state": {"method": "r²SCAN", "program": "dft", "energy_above_hull_meV_per_atom": 134}, "notes_on_the_results": {"notes": ["By their coarse meshes of k-points, the list's energies can be several meV off.", "Spins are parallel out to 2.57 Å, and opposed in half of the Co2–Co2 pairs at 2.65 Å and in none at 3.51 Å. The spins form (110) layers 1.2 to 2.0 Å apart, two up and two down.", "This is the lowest state found from 18 collinear starts. The list's distances and energies, per magnetic atom, are from rougher runs with fewer k-points, on the structure relaxed from parallel spins. With the two compared states relaxed and with the full k-points, this state lies 27 meV per magnetic atom below parallel spins. The list leaves out further states, from +4.7 up. The atoms that count as magnetic here are 4/5 of the Co."]}}